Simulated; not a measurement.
{"material": "amorphous Ti₃₆Ta₂₆Y₂₀Zr₁₈ oxide", "nominal_atomic_percent": {"O": 67.0, "Ta": 8.58, "Ti": 11.88, "Y": 6.6, "Zr": 5.94}, "how_its_cells_were_made": "The learned potential PET-MAD-S 1.6 cooled 6 melts of about 101 atoms (starting temperature 3600 to 4500 K) at 80 to 98 K/ps, with its pressure corrected to DFT's, to 45% of their starting temperature, and then to 300 K in a few ps. VASP, in r²SCAN+rVV10 without spin, then relaxed each glass's atoms and volume at 0 K. Springs kept the hot anions from pairing. So fast a quench leaves more disorder than a real glass has, and the composition may really crystallise or unmix.", "cell": "Number 5 of 6. One cell's values scatter about the glass's.", "atoms_in_the_cell": {"O": 65, "Ta": 8, "Ti": 12, "Y": 6, "Zr": 6}, "structure": {"method": "A learned potential's quench, last relaxed in r²SCAN+rVV10 by our DFT code.", "cubic_cell_side_angstrom": 10.553, "positions_angstrom": {"O": [[4.8, 4.04, 1.77], [3.52, 5.19, 4.12], [6.61, 4.22, 3.92], [3.38, 10.36, 2.49], [5.34, 8.94, 3.91], [5.24, 5.08, 6.15], [9.27, 1.0, 5.08], [4.28, 9.73, 0.13], [2.96, 0.26, 5.79], [7.33, 9.28, 9.87], [9.87, 2.86, 0.05], [5.63, 0.33, 8.97], [2.08, 8.03, 9.99], [0.35, 6.69, 5.09], [8.1, 3.68, 8.94], [1.09, 3.97, 3.41], [9.06, 2.73, 2.94], [0.24, 5.01, 7.36], [10.07, 2.6, 7.92], [6.38, 9.4, 1.73], [7.72, 7.2, 1.15], [4.85, 4.52, 9.78], [3.05, 7.74, 3.09], [10.06, 5.02, 1.49], [3.83, 2.69, 4.15], [10.01, 0.24, 9.66], [1.76, 1.13, 7.85], [7.47, 2.96, 6.42], [9.43, 4.22, 5.07], [3.13, 6.66, 8.0], [8.02, 5.47, 6.84], [5.51, 6.78, 2.54], [0.75, 6.79, 2.58], [7.89, 0.85, 7.91], [3.6, 1.9, 9.72], [0.94, 2.5, 5.82], [5.23, 1.27, 1.38], [0.68, 9.26, 2.48], [2.72, 2.44, 1.49], [6.88, 6.22, 9.51], [3.8, 2.79, 7.12], [0.82, 1.07, 3.84], [0.63, 9.38, 4.92], [6.62, 1.31, 4.15], [5.36, 8.38, 7.91], [0.61, 7.75, 7.71], [5.59, 0.54, 6.48], [10.53, 10.13, 7.11], [7.62, 9.69, 6.16], [8.58, 6.14, 3.47], [9.29, 0.17, 1.89], [4.59, 7.23, 0.16], [2.61, 7.6, 5.55], [8.25, 8.13, 8.02], [8.8, 8.92, 3.97], [1.65, 10.55, 0.2], [7.52, 1.42, 0.14], [2.41, 4.7, 6.36], [2.0, 4.21, 9.44], [10.08, 8.38, 10.51], [9.58, 5.97, 9.73], [2.59, 5.06, 1.24], [6.86, 7.01, 4.94], [7.39, 4.34, 1.01], [3.04, 9.59, 8.26]], "Ta": [[3.02, 3.96, 2.76], [1.12, 0.59, 5.89], [3.8, 7.99, 9.13], [6.83, 9.6, 7.94], [7.47, 1.18, 5.84], [8.28, 7.48, 9.9], [1.58, 6.47, 6.71], [8.9, 1.74, 9.35]], "Ti": [[7.6, 5.25, 4.86], [8.95, 4.4, 0.08], [1.46, 7.96, 3.89], [6.16, 0.09, 0.29], [9.22, 4.09, 6.99], [3.26, 0.73, 0.91], [3.95, 3.95, 5.61], [10.35, 2.68, 4.08], [10.27, 5.46, 3.24], [0.0, 9.91, 0.9], [3.4, 3.62, 10.46], [9.95, 10.31, 3.53]], "Y": [[9.41, 8.33, 6.14], [6.8, 2.66, 2.33], [4.64, 6.99, 4.77], [6.3, 4.6, 8.06], [0.99, 6.3, 0.32], [4.57, 0.45, 4.27]], "Zr": [[1.03, 9.63, 8.78], [4.45, 8.59, 1.9], [3.97, 0.87, 7.83], [1.55, 3.24, 7.71], [7.25, 7.95, 3.09], [5.82, 5.65, 0.83]]}}, "density": {"method": "The volume that VASP's r²SCAN+rVV10 gave after the learned potential's quench.", "known_error": "It was 4% from the measured density (root mean square) in 45 oxide glasses and dense films.", "g_per_cm3": 5.85}, "thermal_conductivity": {"method": "Calculated by the harmonic theory of Allen and Feldman, in r²SCAN+rVV10 without spin, by our plane-wave PAW DFT code. That relaxed the cell's atoms again at its volume, to 0.003 eV/Å, and found its force constants by perturbation theory, at 500 eV and Γ. They were interpolated to 4×4×4 wavevectors, with the long-ranged forces of the Born charges. A mode's diffusivity sums its couplings to the others by the heat flux, and we gave that sum's delta function a Gaussian's standard deviation of 1.2 meV, which is four spacings of the lower half of the modes. The modes have Bose–Einstein statistics, and the structure is frozen at every temperature. Anharmonicity, the long free paths of sound waves, any electrons' heat and a film's interfaces are left out.", "known_error": "It usually reads low, and it failed its check on films. For about 55 bulk oxide glasses at room temperature, it gave a median 0.8 of the measured value, and 0.65 to 1.1 for eight in ten. About a quarter of those were measured as diffusivities, which we multiplied by our own heat capacities. For 19 oxide and nitride films the median was 0.8 too, but that range was 0.5 to 1.6, and it predicted the changes between one laboratory's films no better than assuming none. In–Zn and In–Ga–Zn oxides read 0.45 to 0.75, and no oxide of Hf or Zr could be checked. Other temperatures are nearly unchecked, and the cold values can be much lower still, as Si₃N₄'s was at 100 K.", "at_300_k_w_per_m_k": 0.939, "along_x_y_and_z_at_300_k_w_per_m_k": [0.926, 0.921, 0.97], "by_temperature_w_per_m_k": {"100 K": 0.433, "150 K": 0.624, "200 K": 0.765, "250 K": 0.866, "300 K": 0.939, "400 K": 1.03, "500 K": 1.08, "600 K": 1.11}}, "dielectric_response": {"method": "Perturbation theory in r²SCAN+rVV10 by our DFT code, on a shifted 2×2×2 mesh, with the ions' part from the harmonic modes at Γ. One soft mode can dominate that part in a cell.", "known_error": "These weren't themselves checked against measurements. In 356 oxide cells both constants were a median 2% above those of a method in VASP, whose static constant erred by about 25% against measured oxides. That one was 1.6 to 1.8 times too high for five of nine films with much La or Zr, and only 0.4 to 0.6 of the four highest measured constants, those of Nb₂O₅, SrTa₂O₆, LaLuO₃ and a bismuth borate.", "electronic_dielectric_constant": 4.83, "static_dielectric_constant": 25.7, "mean_born_charges_e": {"O": -2.55, "Ta": 6.32, "Ti": 4.81, "Y": 4.26, "Zr": 5.33}}, "run_times": ["r²SCAN+rVV10 relaxation, perturbation theory with a field and Allen–Feldman sums in our DFT code (97 atoms): 506 s on 16 vCPUs (AMD EPYC)."]}